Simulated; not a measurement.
{"formula": "SrAl2Sb2O7", "space_group": "R32", "property": "orbital make-up of the electronic states", "method": {"name": "r²SCAN, with Löwdin's projections of the states", "program": "our DFT code", "known_error": "In our tests on 61 crystals, our DFT code and VASP agreed within 0.05 eV on a centre and 1 point on a share nine times in ten, but another choice of orbitals often changes a share by 10 to 60% of itself, and typically moves a centre by 0.1 eV, or by 0.3 for an early metal's d and 0.7 for a metal's p."}, "notes": ["Our DFT code projects the states on free atoms' orbitals, made orthogonal by Löwdin's method, and our own script averages over energy, so counts and shares are approximate.", "A shell's centre is the mean energy of the middle 80% of its filled states, over all its element's atoms, and its marks are the means around their 10% and 90% points. Its count includes its share of the bonds, so a formally empty shell has one too.", "What a shell has below the lowest energy that is counted, as in the 2s bands of N, O and F, is left out, so its count can be short.", "Energies are from the valence-band top, and states are counted down to −12 eV, or −17 for Sb 5s. A shell may have gaps between its marks, so its centre is a mean and needn't be a level. Weight in a distant band can pull a mark far out, and the centre too.", "The shares of the highest filled and the lowest empty state are means over any states that are degenerate with them. Those within 0.3 eV can differ, since a flatter band nearby can outweigh that state.", "The rest of the states lies in shells that aren't named, such as most elements' outer s, or in no orbital, as between the atoms. Most metals' empty p shells aren't projected on, so their neighbours' counts and shares take in part of that weight.", "The empty d shell of Sr is projected on for the shares, and not for the counts.", "The d shell of Sr is wide enough to take in part of the neighbours' states, so its weight in the filled states can be too high.", "These states are calculated without spin–orbit coupling, which would split Sb 5p.", "The remaining notes are on the crystal's structure and ground state.", "The gap in r²SCAN is typically 20 to 30% too narrow, by our tests."], "structure": {"cell": {"a": 5.36, "c": 23.355}, "sites": [["Sr", "3a", 0, 0, 0], ["Al", "6c", 0, 0, 0.4263], ["Sb", "6c", 0, 0, 0.2214], ["O", "3b", 0, 0, 0.5], ["O", "18f", -0.0002, 0.613, 0.0672]], "relaxed_in": "r²SCAN", "starting_structure": "a calculated one, made by putting other elements into a structure from the Materials Project or the Crystallography Open Database and relaxing it with the learned potential PET-OMat"}, "values": {"filled_shells": {"Al 3p": {"electrons_per_atom": 0.7, "centre_eV": -3.51, "lower_mark_eV": -5.7, "upper_mark_eV": -1.6}, "Sb 5s": {"electrons_per_atom": 1.4, "centre_eV": -5.75, "lower_mark_eV": -7.9, "upper_mark_eV": -0.3}, "Sb 5p": {"electrons_per_atom": 1.6, "centre_eV": -3.14, "lower_mark_eV": -4.7, "upper_mark_eV": -0.3}, "O 2p": {"electrons_per_atom": 5.2, "centre_eV": -2.58, "lower_mark_eV": -5.2, "upper_mark_eV": -0.8}}, "shares_within_0.3_eV_of_the_valence_band_top_percent": {"O 2p": 59, "Sb 5s": 18, "Sb 5p": 18, "Sr 4d": 2, "Al 3p": 1, "the rest": 2}, "shares_within_0.3_eV_of_the_conduction_band_bottom_percent": {"Sb 5p": 58, "O 2p": 18, "Sr 4d": 5, "Al 3p": 3, "the rest": 16}, "shares_of_the_highest_filled_state_percent": {"O 2p": 51, "Sb 5s": 27, "Sb 5p": 18, "Al 3p": 2, "the rest": 2}, "shares_of_the_lowest_empty_state_percent": {"Sb 5p": 58, "O 2p": 17, "Sr 4d": 6, "Al 3p": 4, "the rest": 16}}, "ground_state": {"method": "r²SCAN", "program": "our DFT code", "energy_above_hull_meV_per_atom": 25, "magnetic_order": "none"}, "run_times": {"this_property": ["Our DFT code, r²SCAN single point with density of states, 2 runs (12 atoms, 6×6×6 k-mesh, 12×12×12 k-mesh for the density of states): 25 to 26 s each on 16 vCPUs (AMD EPYC).", "Of these, the runs added for the analysis of the shells (methods run: r²SCAN) used 6.9 vCPU-minutes.", "Of these, the runs added for the analysis of the band edges (methods run: r²SCAN) used 6.7 vCPU-minutes.", "A calculation may also rest on runs that weren't added for it."]}}